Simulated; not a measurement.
{"formula": "LuSb2O4I", "space_group": "P4/mmm", "property": "effective masses", "method": {"name": "r²SCAN without spin–orbit coupling or phonons, as the bare bands' conductivity masses, averaged over each edge's carriers at 300 K", "program": "The DFT code and BoltzTraP2 26.3.1", "known_error": "In our tests against HSE06 with spin–orbit coupling, r²SCAN's mean masses were 8% off for the electrons of 12 semiconductors and 13% off for the holes of nine, which were mostly too light."}, "notes": ["A carrier's mass is the harmonic mean over directions.", "The distance to the next band is the least at one k-point, among the states within 0.1 eV of the edge.", "Spin–orbit coupling on its heavy atoms can change the masses markedly.", "r²SCAN puts lutetium's filled 4f level too high, so it may form the valence top here or mix into it, where a real crystal's doesn't.", "Values are capped at 50 mₑ. A heavier mass is only rough, and the interpolation's noise can make it far too light.", "The remaining notes are on the crystal's structure and ground state.", "With spin–orbit coupling a gap in r²SCAN is usually too narrow, so it needn't be nearer the real one than the gap without."], "caution": "Some of these results are doubtful; see the notes after them.", "values": {"electron_mass_mₑ": 0.22, "electron_masses_by_direction_mₑ": {"in the ab plane": 0.19, "along c": 0.37}, "electron_density_of_states_mass_mₑ": 0.23, "effective_density_of_conduction_states_at_300_K_per_cm3": 2.7e+18, "conduction_bottom_at": "Γ", "distance_to_the_next_conduction_band_eV": 1.7, "hole_mass_mₑ": 0.63, "hole_masses_by_direction_mₑ": {"in the ab plane": 0.42, "along c": "over 50"}, "hole_density_of_states_mass_mₑ": 2.9, "effective_density_of_valence_states_at_300_K_per_cm3": 1.2e+20, "valence_top_at": "X", "distance_to_the_next_valence_band_eV": 0.31}, "structure": {"cell": {"a": 3.79, "c": 9.497}, "sites": [["Lu", "1a", 0, 0, 0], ["Sb", "2h", 0.5, 0.5, 0.2525], ["O", "4i", 0, 0.5, 0.1429], ["I", "1b", 0, 0, 0.5]], "relaxed_in": "r²SCAN", "starting_structure": "a calculated one from the Alexandria database"}, "ground_state": {"method": "r²SCAN", "program": "dft", "energy_above_hull_meV_per_atom": 19, "magnetic_order": "none"}, "notes_on_the_results": {"notes": ["Holes, whose edge lies at X: 0.42 mₑ in the ab plane and 610 along c, with a harmonic mean of 0.63. Their density-of-states mass, with all bands and valleys, is 2.89 mₑ. At the edge's own wavevector, the next band lies 0.59 eV lower. Among the states within 0.1 eV of the edge, that vertical distance falls to about 0.31 eV.", "With spin–orbit coupling the valence top is at R, so the holes' masses may differ from these.", "The remaining notes are on the crystal's structure and ground state.", "At its size, the gap in r²SCAN is typically 20 to 40% too narrow, by our tests, and can be under half the real one."]}, "run_times": {"this_property": ["r²SCAN single point with band energies, 3 runs (8 atoms, 72 k-points): from 8 s (bands at 1 k-point) to 35 s (bands at 170 k-points) on 4 vCPUs (Intel Xeon), summing to 61 s.", "r²SCAN single point with band energies, 4 runs (8 atoms, 72 k-points): from 7 s (bands at 320 k-points) to 21 s (bands at 250 k-points) on 16 vCPUs (Intel Xeon), summing to 54 s.", "BoltzTraP2, band interpolation and Boltzmann transport (8 atoms, 3 bands, 679 irreducible k-points): 24 s on 4 vCPUs (AMD EPYC).", "Together these used 20 vCPU-minutes."]}}